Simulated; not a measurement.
{"material": "amorphous Ti₀.₈Hf₀.₂O₁.₄₅N₀.₃₆ on GaN", "family": "amorphous insulators on GaN and silicon carbide", "design": {"channel": "GaN", "host": "Ti", "guest": "Hf", "share": 0.2, "nitrogen": 0.2}, "what": "one periodic stack of amorphous Ti₀.₈Hf₀.₂O₁.₄₅N₀.₃₆ and GaN(0001), with two interfaces", "formula": "Ga120Hf8Ti32H18N136O65", "method": "Quenched from the melt with the learned potential PET-MAD, and partly relaxed in r²SCAN with the channel's inner planes held. The barriers use this stack's line-up, HSE06 edges for the channel, and dielectric-dependent PBE0 edges for the vibrating glass. The channel is two mirrored halves, whose backs are capped with hydrogen and face each other across a gap.", "check_against_measurements": {"summary": "Barriers for holes were compared with 18 photoemission values from three groups, mostly of simple oxides on GaN. A change of insulator within one group's values was 0.63 eV off, against 1.03 eV for predicting no change, but among the metal oxides alone it was hardly better than predicting no change. Barriers for electrons failed the same check (1.6 eV off, no better than no change), and oxynitrides, the interface's own dipole and the other properties are unchecked.", "properties": {"barrier for holes": {"bar": "missed, with an error in a change of 0.63 eV, where 0.5 was allowed and predicting no change gives 1.03", "least_change_taken_as_resolved": "0.65 eV"}}, "failed": {"barrier for electrons": "an error in a change of 1.63 eV, against a bar of 0.50 and 1.60 for predicting no change"}}, "known_limit": "Against 12 measured cases on GaN and SiC, ten of this method's conduction edges were within about 0.8 eV, as often high as low. MgO's was about 3 eV too low, and that of an oxide of Al and Ti 1.5 eV too high. So a change in the barrier for electrons between insulators was no better than predicting none.", "caveats": ["By our own rule, a cell is partly crystallised if its cations' strongest Bragg peak is over half a perfect crystal's. Glassy ones have 0.15 to 0.4 of it, and some lie between.", "The hybrid's gaps of these glasses can miss those of real films by about 2 eV either way. Silica's is 9.9 eV against a measured 8.9 (Afanas'ev and Stesmans, 2000), and MgO's barriers on GaN are 2.3 eV for holes and 0.1 for electrons, against a measured 1.2 and 2.8 (Supardan and colleagues, 2019)."], "against_photoemission": "This very pair wasn't compared. In the check's TiO₂ on GaN, the insulator's conduction edge over the channel's valence edge is 0.53 eV above one group's measured value, and the barrier for holes is 0.34 eV above one group's measured value. Nitrogen moves the valence edge, and this design may miss by another amount.", "quench_ps": 13.8, "partly_crystallised": false, "strongest_bragg_peak_of_the_cations": 0.255, "barriers_ev": {"electrons": 0.716, "holes": -0.053}, "r2scan_gap_at_one_k_point_ev": 1.88, "largest_force_left_ev_angstrom": 0.789, "structure_from_learned_potential": {"lattice_angstrom": [[9.567, 5.524, 0.0], [-9.567, 5.524, 0.0], [0.0, 0.0, 46.007]], "sites_fractional": [["Ga", 0.0016, 0.4997, 0.6102], ["Ga", 0.1669, 0.8291, 0.6106], ["Ga", 0.9996, 0.0012, 0.6108], ["Ga", 0.1605, 0.3301, 0.6073], ["Ga", 0.3349, 0.6697, 0.6074], ["Ga", 0.3307, 0.1649, 0.6072], ["Ga", 0.4952, 0.4997, 0.6103], ["Ga", 0.6687, 0.8357, 0.6103], ["Ga", 0.5015, 0.0021, 0.6085], ["Ga", 0.6634, 0.3353, 0.6079], ["Ga", 0.8277, 0.6647, 0.6114], ["Ga", 0.8344, 0.1718, 0.6095], ["N", 0.1659, 0.6662, 0.5953], ["N", 0.3316, 0.9956, 0.5953], ["N", 0.1635, 0.1631, 0.5949], ["N", 0.3295, 0.4984, 0.5959], ["N", 0.5041, 0.8368, 0.5955], ["N", 0.4952, 0.3345, 0.5951], ["N", 0.6635, 0.6669, 0.5962], ["N", 0.8345, 0.0026, 0.5963], ["N", 0.6651, 0.1693, 0.5953], ["N", 0.8351, 0.5031, 0.5965], ["N", 0.9989, 0.8317, 0.5983], ["N", 0.9975, 0.3351, 0.5942], ["Ga", 0.166, 0.6664, 0.5531], ["Ga", 0.3329, 0.9987, 0.553], ["Ga", 0.1657, 0.1655, 0.5528], ["Ga", 0.3332, 0.4996, 0.5532], ["Ga", 0.5014, 0.8343, 0.553], ["Ga", 0.4994, 0.334, 0.5529], ["Ga", 0.6664, 0.6668, 0.5537], ["Ga", 0.8337, 0.0004, 0.5537], ["Ga", 0.6667, 0.167, 0.553], ["Ga", 0.8344, 0.5011, 0.5537], ["Ga", 0.9999, 0.8331, 0.5544], ["Ga", 0.9992, 0.3337, 0.5527], ["N", 0.0, 0.5, 0.5395], ["N", 0.1667, 0.8333, 0.5395], ["N", 0.0, 0.0, 0.5395], ["N", 0.1667, 0.3333, 0.5395], ["N", 0.3333, 0.6667, 0.5395], ["N", 0.3333, 0.1667, 0.5395], ["N", 0.5, 0.5, 0.5395], ["N", 0.6667, 0.8333, 0.5395], ["N", 0.5, 0.0, 0.5395], ["N", 0.6667, 0.3333, 0.5395], ["N", 0.8333, 0.6667, 0.5395], ["N", 0.8333, 0.1667, 0.5395], ["Ga", 0.0, 0.5, 0.497], ["Ga", 0.1667, 0.8333, 0.497], ["Ga", 0.0, 0.0, 0.497], ["Ga", 0.1667, 0.3333, 0.497], ["Ga", 0.3333, 0.6667, 0.497], ["Ga", 0.3333, 0.1667, 0.497], ["Ga", 0.5, 0.5, 0.497], ["Ga", 0.6667, 0.8333, 0.497], ["Ga", 0.5, 0.0, 0.497], ["Ga", 0.6667, 0.3333, 0.497], ["Ga", 0.8333, 0.6667, 0.497], ["Ga", 0.8333, 0.1667, 0.497], ["N", 0.1667, 0.6667, 0.483], ["N", 0.3333, 1.0, 0.483], ["N", 0.1667, 0.1667, 0.483], ["N", 0.3333, 0.5, 0.483], ["N", 0.5, 0.8333, 0.483], ["N", 0.5, 0.3333, 0.483], ["N", 0.6667, 0.6667, 0.483], ["N", 0.8333, 1.0, 0.483], ["N", 0.6667, 0.1667, 0.483], ["N", 0.8333, 0.5, 0.483], ["N", 0.0, 0.8333, 0.483], ["N", 1.0, 0.3333, 0.483], ["Ga", 0.1667, 0.6667, 0.4405], ["Ga", 0.3333, 1.0, 0.4405], ["Ga", 0.1667, 0.1667, 0.4405], ["Ga", 0.3333, 0.5, 0.4405], ["Ga", 0.5, 0.8333, 0.4405], ["Ga", 0.5, 0.3333, 0.4405], ["Ga", 0.6667, 0.6667, 0.4405], ["Ga", 0.8333, 1.0, 0.4405], ["Ga", 0.6667, 0.1667, 0.4405], ["Ga", 0.8333, 0.5, 0.4405], ["Ga", 0.0, 0.8333, 0.4405], ["Ga", 1.0, 0.3333, 0.4405], ["N", 0.0, 0.5, 0.4266], ["N", 0.1667, 0.8333, 0.4266], ["N", 0.0, 0.0, 0.4266], ["N", 0.1667, 0.3333, 0.4266], ["N", 0.3333, 0.6667, 0.4266], ["N", 0.3333, 0.1667, 0.4266], ["N", 0.5, 0.5, 0.4266], ["N", 0.6667, 0.8333, 0.4266], ["N", 0.5, 0.0, 0.4266], ["N", 0.6667, 0.3333, 0.4266], ["N", 0.8333, 0.6667, 0.4266], ["N", 0.8333, 0.1667, 0.4266], ["Ga", 0.0, 0.5, 0.3841], ["Ga", 0.1667, 0.8333, 0.3841], ["Ga", 0.0, 0.0, 0.3841], ["Ga", 0.1667, 0.3333, 0.3841], ["Ga", 0.3333, 0.6667, 0.3841], ["Ga", 0.3333, 0.1667, 0.3841], ["Ga", 0.5, 0.5, 0.3841], ["Ga", 0.6667, 0.8333, 0.3841], ["Ga", 0.5, 0.0, 0.3841], ["Ga", 0.6667, 0.3333, 0.3841], ["Ga", 0.8333, 0.6667, 0.3841], ["Ga", 0.8333, 0.1667, 0.3841], ["N", 0.1667, 0.6667, 0.3701], ["N", 0.3333, 1.0, 0.3701], ["N", 0.1667, 0.1667, 0.3701], ["N", 0.3333, 0.5, 0.3701], ["N", 0.5, 0.8333, 0.3701], ["N", 0.5, 0.3333, 0.3701], ["N", 0.6667, 0.6667, 0.3701], ["N", 0.8333, 1.0, 0.3701], ["N", 0.6667, 0.1667, 0.3701], ["N", 0.8333, 0.5, 0.3701], ["N", 0.0, 0.8333, 0.3701], ["N", 1.0, 0.3333, 0.3701], ["H", 0.3333, 1.0, 0.348], ["H", 0.1667, 0.1667, 0.348], ["H", 0.3333, 0.5, 0.348], ["H", 0.5, 0.8333, 0.348], ["H", 0.6667, 0.6667, 0.348], ["H", 0.6667, 0.1667, 0.348], ["H", 0.8333, 0.5, 0.348], ["H", 0.0, 0.8333, 0.348], ["H", 1.0, 0.3333, 0.348], ["Ga", 0.9986, 0.4961, 0.0006], ["Ga", 0.1552, 0.8486, 0.9964], ["Ga", 0.006, 0.0042, 0.9957], ["Ga", 0.1688, 0.3371, 0.9984], ["Ga", 0.3295, 0.6712, 0.0007], ["Ga", 0.3241, 0.1601, 0.9941], ["Ga", 0.4987, 0.5045, 0.0011], ["Ga", 0.6718, 0.8343, 0.0024], ["Ga", 0.5025, 0.0049, 0.007], ["Ga", 0.6683, 0.3439, 0.9994], ["Ga", 0.8429, 0.6734, 0.003], ["Ga", 0.8328, 0.1668, 0.0001], ["N", 0.164, 0.6767, 0.0116], ["N", 0.3343, 0.0028, 0.0127], ["N", 0.1684, 0.1711, 0.0119], ["N", 0.3334, 0.5069, 0.0141], ["N", 0.5011, 0.8355, 0.0138], ["N", 0.497, 0.3347, 0.0128], ["N", 0.6696, 0.6662, 0.0145], ["N", 0.8365, 0.0023, 0.0139], ["N", 0.6681, 0.1755, 0.0134], ["N", 0.8349, 0.501, 0.0152], ["N", 0.9993, 0.8446, 0.016], ["N", 0.0, 0.3299, 0.0145], ["Ga", 0.1657, 0.669, 0.0553], ["Ga", 0.3309, 0.0008, 0.0561], ["Ga", 0.1667, 0.1666, 0.0547], ["Ga", 0.3327, 0.4998, 0.0565], ["Ga", 0.4999, 0.8322, 0.0573], ["Ga", 0.499, 0.3325, 0.0553], ["Ga", 0.6671, 0.6658, 0.057], ["Ga", 0.836, 0.0009, 0.056], ["Ga", 0.6691, 0.17, 0.057], ["Ga", 0.8333, 0.4996, 0.057], ["Ga", 0.0008, 0.8359, 0.057], ["Ga", 0.0007, 0.3326, 0.0565], ["N", 0.0, 0.5, 0.0704], ["N", 0.1667, 0.8333, 0.0704], ["N", 0.0, 0.0, 0.0704], ["N", 0.1667, 0.3333, 0.0704], ["N", 0.3333, 0.6667, 0.0704], ["N", 0.3333, 0.1667, 0.0704], ["N", 0.5, 0.5, 0.0704], ["N", 0.6667, 0.8333, 0.0704], ["N", 0.5, 0.0, 0.0704], ["N", 0.6667, 0.3333, 0.0704], ["N", 0.8333, 0.6667, 0.0704], ["N", 0.8333, 0.1667, 0.0704], ["Ga", 0.0, 0.5, 0.1129], ["Ga", 0.1667, 0.8333, 0.1129], ["Ga", 0.0, 0.0, 0.1129], ["Ga", 0.1667, 0.3333, 0.1129], ["Ga", 0.3333, 0.6667, 0.1129], ["Ga", 0.3333, 0.1667, 0.1129], ["Ga", 0.5, 0.5, 0.1129], ["Ga", 0.6667, 0.8333, 0.1129], ["Ga", 0.5, 0.0, 0.1129], ["Ga", 0.6667, 0.3333, 0.1129], ["Ga", 0.8333, 0.6667, 0.1129], ["Ga", 0.8333, 0.1667, 0.1129], ["N", 0.1667, 0.6667, 0.1268], ["N", 0.3333, 1.0, 0.1268], ["N", 0.1667, 0.1667, 0.1268], ["N", 0.3333, 0.5, 0.1268], ["N", 0.5, 0.8333, 0.1268], ["N", 0.5, 0.3333, 0.1268], ["N", 0.6667, 0.6667, 0.1268], ["N", 0.8333, 1.0, 0.1268], ["N", 0.6667, 0.1667, 0.1268], ["N", 0.8333, 0.5, 0.1268], ["N", 0.0, 0.8333, 0.1268], ["N", 1.0, 0.3333, 0.1268], ["Ga", 0.1667, 0.6667, 0.1694], ["Ga", 0.3333, 1.0, 0.1694], ["Ga", 0.1667, 0.1667, 0.1694], ["Ga", 0.3333, 0.5, 0.1694], ["Ga", 0.5, 0.8333, 0.1694], ["Ga", 0.5, 0.3333, 0.1694], ["Ga", 0.6667, 0.6667, 0.1694], ["Ga", 0.8333, 1.0, 0.1694], ["Ga", 0.6667, 0.1667, 0.1694], ["Ga", 0.8333, 0.5, 0.1694], ["Ga", 0.0, 0.8333, 0.1694], ["Ga", 1.0, 0.3333, 0.1694], ["N", 0.0, 0.5, 0.1833], ["N", 0.1667, 0.8333, 0.1833], ["N", 0.0, 0.0, 0.1833], ["N", 0.1667, 0.3333, 0.1833], ["N", 0.3333, 0.6667, 0.1833], ["N", 0.3333, 0.1667, 0.1833], ["N", 0.5, 0.5, 0.1833], ["N", 0.6667, 0.8333, 0.1833], ["N", 0.5, 0.0, 0.1833], ["N", 0.6667, 0.3333, 0.1833], ["N", 0.8333, 0.6667, 0.1833], ["N", 0.8333, 0.1667, 0.1833], ["Ga", 0.0, 0.5, 0.2258], ["Ga", 0.1667, 0.8333, 0.2258], ["Ga", 0.0, 0.0, 0.2258], ["Ga", 0.1667, 0.3333, 0.2258], ["Ga", 0.3333, 0.6667, 0.2258], ["Ga", 0.3333, 0.1667, 0.2258], ["Ga", 0.5, 0.5, 0.2258], ["Ga", 0.6667, 0.8333, 0.2258], ["Ga", 0.5, 0.0, 0.2258], ["Ga", 0.6667, 0.3333, 0.2258], ["Ga", 0.8333, 0.6667, 0.2258], ["Ga", 0.8333, 0.1667, 0.2258], ["N", 0.1667, 0.6667, 0.2397], ["N", 0.3333, 1.0, 0.2397], ["N", 0.1667, 0.1667, 0.2397], ["N", 0.3333, 0.5, 0.2397], ["N", 0.5, 0.8333, 0.2397], ["N", 0.5, 0.3333, 0.2397], ["N", 0.6667, 0.6667, 0.2397], ["N", 0.8333, 1.0, 0.2397], ["N", 0.6667, 0.1667, 0.2397], ["N", 0.8333, 0.5, 0.2397], ["N", 0.0, 0.8333, 0.2397], ["N", 1.0, 0.3333, 0.2397], ["H", 0.3333, 1.0, 0.2619], ["H", 0.1667, 0.1667, 0.2619], ["H", 0.3333, 0.5, 0.2619], ["H", 0.5, 0.8333, 0.2619], ["H", 0.6667, 0.6667, 0.2619], ["H", 0.6667, 0.1667, 0.2619], ["H", 0.8333, 0.5, 0.2619], ["H", 0.0, 0.8333, 0.2619], ["H", 1.0, 0.3333, 0.2619], ["O", 0.1792, 0.9185, 0.9067], ["O", 0.3427, 0.0541, 0.7014], ["Ti", 0.5282, 0.6746, 0.7999], ["O", 0.647, 0.9684, 0.8641], ["N", 0.3354, 0.7909, 0.8601], ["Ti", 0.1867, 0.4255, 0.8097], ["Ti", 0.1582, 0.6552, 0.7581], ["O", 0.8317, 0.3612, 0.8571], ["O", 0.6492, 0.3702, 0.6466], ["O", 0.9836, 0.7477, 0.8633], ["Ti", 0.1063, 0.0104, 0.9262], ["N", 0.1981, 0.4168, 0.849], ["O", 0.2035, 0.2244, 0.694], ["O", 0.928, 0.9027, 0.9032], ["Ti", 0.9242, 0.6449, 0.7174], ["Ti", 0.0245, 0.3796, 0.8623], ["Hf", 0.1559, 0.7574, 0.8829], ["Ti", 0.8822, 0.3458, 0.6739], ["O", 0.9328, 0.7019, 0.9672], ["O", 0.3142, 0.1281, 0.6463], ["N", 0.0256, 0.5006, 0.6515], ["O", 0.3358, 0.6687, 0.9586], ["N", 0.8602, 0.141, 0.7806], ["O", 0.1785, 0.1742, 0.907], ["O", 0.5117, 0.8282, 0.6963], ["O", 0.9295, 0.7005, 0.8113], ["Ti", 0.5646, 0.5657, 0.7362], ["N", 0.8214, 0.327, 0.7504], ["Ti", 0.8375, 0.9913, 0.8737], ["O", 0.3745, 0.4159, 0.7328], ["O", 0.785, 0.4459, 0.8045], ["N", 0.8377, 0.0113, 0.697], ["Ti", 0.1973, 0.3922, 0.7235], ["O", 0.0882, 0.3781, 0.8995], ["Ti", 0.4455, 0.639, 0.6755], ["O", 0.1574, 0.4956, 0.7488], ["O", 0.7112, 0.7871, 0.8735], ["O", 0.839, 0.0817, 0.9057], ["O", 0.5024, 0.0123, 0.6501], ["O", 0.3879, 0.3392, 0.8524], ["O", 0.6426, 0.002, 0.7471], ["Ti", 0.9308, 0.0646, 0.8114], ["O", 0.9977, 0.3061, 0.6981], ["Ti", 0.8012, 0.5871, 0.7809], ["Hf", 0.6705, 0.021, 0.6752], ["Ti", 0.5265, 0.3867, 0.9421], ["N", 0.8164, 0.4738, 0.6935], ["O", 0.3004, 0.1578, 0.7511], ["N", 0.4813, 0.3915, 0.9037], ["O", 0.0961, 0.6596, 0.7059], ["Ti", 0.5463, 0.3694, 0.8686], ["O", 0.6569, 0.6131, 0.7904], ["O", 0.5717, 0.8366, 0.9162], ["Ti", 0.1767, 0.6333, 0.6723], ["Ti", 0.705, 0.3564, 0.7229], ["O", 0.9108, 0.7883, 0.7029], ["O", 0.1359, 0.2417, 0.8015], ["O", 0.7877, 0.6626, 0.6514], ["Ti", 0.8824, 0.5456, 0.8413], ["O", 0.9544, 0.0113, 0.9559], ["O", 0.728, 0.5393, 0.8579], ["O", 0.5053, 0.6647, 0.8385], ["O", 0.1963, 0.6606, 0.7979], ["Ti", 0.8331, 0.3, 0.7902], ["Ti", 0.3356, 0.0015, 0.6647], ["Hf", 0.6853, 0.1592, 0.8519], ["Ti", 0.3157, 0.8121, 0.8201], ["O", 0.6793, 0.8537, 0.6513], ["N", 0.8207, 0.1856, 0.6499], ["N", 0.0179, 0.9776, 0.7898], ["O", 0.3624, 0.5269, 0.7925], ["O", 0.9905, 0.6655, 0.757], ["N", 0.729, 0.5336, 0.7414], ["O", 0.4769, 0.8407, 0.7991], ["Ti", 0.8266, 0.724, 0.8856], ["O", 0.5357, 0.3383, 0.7042], ["O", 0.9733, 0.98, 0.8454], ["O", 0.8976, 0.1654, 0.8495], ["O", 0.5102, 0.533, 0.9593], ["O", 0.3808, 0.5812, 0.9049], ["O", 0.2209, 0.9111, 0.8217], ["Ti", 0.6631, 0.0027, 0.7897], ["O", 0.0799, 0.6279, 0.9162], ["O", 0.192, 0.3659, 0.9592], ["O", 0.744, 0.9166, 0.8104], ["N", 0.5471, 0.7092, 0.752], ["Hf", 0.8933, 0.5527, 0.9417], ["N", 0.6576, 0.1485, 0.8085], ["Ti", 0.3467, 0.2175, 0.7142], ["O", 0.9805, 0.9913, 0.6526], ["Hf", 0.5005, 0.7639, 0.8739], ["O", 0.1656, 0.9829, 0.9675], ["O", 0.0045, 0.396, 0.8097], ["O", 0.3977, 0.2308, 0.9576], ["Hf", 0.1506, 0.4915, 0.9374], ["O", 0.353, 0.6898, 0.6473], ["Ti", 0.8326, 0.8614, 0.677], ["Ti", 0.4915, 0.6848, 0.94], ["O", 0.0537, 0.5696, 0.8574], ["O", 0.6935, 0.4005, 0.9587], ["O", 0.3186, 0.7985, 0.7455], ["Ti", 0.6524, 0.4981, 0.67], ["O", 0.6041, 0.6277, 0.6978], ["N", 0.2756, 0.5428, 0.6923], ["O", 0.7678, 0.109, 0.9623], ["O", 0.6589, 0.8133, 0.9622], ["Hf", 0.2862, 0.3634, 0.8869], ["Ti", 0.7865, 0.9881, 0.9413], ["Ti", 0.1432, 0.1455, 0.7687], ["O", 0.7144, 0.1914, 0.7012], ["Hf", 0.8574, 0.1653, 0.7349], ["O", 0.1984, 0.8208, 0.6518], ["Ti", 0.0423, 0.8851, 0.8219], ["Ti", 0.0342, 0.1699, 0.675], ["N", 0.0679, 0.2098, 0.7415], ["Ti", 0.4943, 0.8274, 0.7366], ["O", 0.549, 0.2063, 0.8674], ["O", 0.493, 0.5133, 0.6509], ["O", 0.7783, 0.5995, 0.9137], ["O", 0.1133, 0.2769, 0.6452], ["N", 0.9871, 0.4556, 0.961]]}, "structure_after_r2scan": {"lattice_angstrom": [[9.567, 5.524, 0.0], [-9.567, 5.524, 0.0], [0.0, 0.0, 46.007]], "sites_fractional": [["Ga", 0.0019, 0.4952, 0.6111], ["Ga", 0.1667, 0.825, 0.6107], ["Ga", 0.0004, 0.9983, 0.6105], ["Ga", 0.1614, 0.3274, 0.608], ["Ga", 0.3345, 0.6658, 0.6087], ["Ga", 0.3309, 0.1617, 0.6084], ["Ga", 0.4952, 0.4967, 0.6098], ["Ga", 0.6695, 0.8319, 0.6102], ["Ga", 0.5014, 0.9991, 0.6092], ["Ga", 0.6619, 0.3323, 0.6088], ["Ga", 0.8284, 0.6617, 0.6102], ["Ga", 0.8342, 0.1682, 0.61], ["N", 0.166, 0.6621, 0.5956], ["N", 0.3319, 0.9928, 0.5956], ["N", 0.1646, 0.1607, 0.5952], ["N", 0.3294, 0.4961, 0.5958], ["N", 0.5035, 0.8333, 0.5961], ["N", 0.4943, 0.3308, 0.5951], ["N", 0.664, 0.6642, 0.5957], ["N", 0.835, 0.9995, 0.5962], ["N", 0.6648, 0.1668, 0.5958], ["N", 0.8348, 0.4987, 0.5967], ["N", 0.9997, 0.8292, 0.5979], ["N", 0.9978, 0.3312, 0.5946], ["Ga", 0.1662, 0.6659, 0.5535], ["Ga", 0.3332, 0.9986, 0.5534], ["Ga", 0.1661, 0.1656, 0.5531], ["Ga", 0.3329, 0.4993, 0.5534], ["Ga", 0.501, 0.8337, 0.5535], ["Ga", 0.4992, 0.3333, 0.5531], ["Ga", 0.6663, 0.6666, 0.5535], ["Ga", 0.8338, 0.0003, 0.5538], ["Ga", 0.6666, 0.1668, 0.5534], ["Ga", 0.8342, 0.5001, 0.5539], ["Ga", 0.0002, 0.8329, 0.5542], ["Ga", 0.9994, 0.3334, 0.5531], ["N", 0.0, 0.5, 0.5395], ["N", 0.1667, 0.8333, 0.5395], ["N", 0.0, 0.0, 0.5395], ["N", 0.1667, 0.3333, 0.5395], ["N", 0.3333, 0.6667, 0.5395], ["N", 0.3333, 0.1667, 0.5395], ["N", 0.5, 0.5, 0.5395], ["N", 0.6667, 0.8333, 0.5395], ["N", 0.5, 0.0, 0.5395], ["N", 0.6667, 0.3333, 0.5395], ["N", 0.8333, 0.6667, 0.5395], ["N", 0.8333, 0.1667, 0.5395], ["Ga", 0.0, 0.5, 0.497], ["Ga", 0.1667, 0.8333, 0.497], ["Ga", 0.0, 0.0, 0.497], ["Ga", 0.1667, 0.3333, 0.497], ["Ga", 0.3333, 0.6667, 0.497], ["Ga", 0.3333, 0.1667, 0.497], ["Ga", 0.5, 0.5, 0.497], ["Ga", 0.6667, 0.8333, 0.497], ["Ga", 0.5, 0.0, 0.497], ["Ga", 0.6667, 0.3333, 0.497], ["Ga", 0.8333, 0.6667, 0.497], ["Ga", 0.8333, 0.1667, 0.497], ["N", 0.1667, 0.6667, 0.483], ["N", 0.3333, 1.0, 0.483], ["N", 0.1667, 0.1667, 0.483], ["N", 0.3333, 0.5, 0.483], ["N", 0.5, 0.8333, 0.483], ["N", 0.5, 0.3333, 0.483], ["N", 0.6667, 0.6667, 0.483], ["N", 0.8333, 1.0, 0.483], ["N", 0.6667, 0.1667, 0.483], ["N", 0.8333, 0.5, 0.483], ["N", 0.0, 0.8333, 0.483], ["N", 1.0, 0.3333, 0.483], ["Ga", 0.1667, 0.6667, 0.4405], ["Ga", 0.3333, 1.0, 0.4405], ["Ga", 0.1667, 0.1667, 0.4405], ["Ga", 0.3333, 0.5, 0.4405], ["Ga", 0.5, 0.8333, 0.4405], ["Ga", 0.5, 0.3333, 0.4405], ["Ga", 0.6667, 0.6667, 0.4405], ["Ga", 0.8333, 1.0, 0.4405], ["Ga", 0.6667, 0.1667, 0.4405], ["Ga", 0.8333, 0.5, 0.4405], ["Ga", 0.0, 0.8333, 0.4405], ["Ga", 1.0, 0.3333, 0.4405], ["N", 0.0, 0.5, 0.4266], ["N", 0.1667, 0.8333, 0.4266], ["N", 0.0, 0.0, 0.4266], ["N", 0.1667, 0.3333, 0.4266], ["N", 0.3333, 0.6667, 0.4266], ["N", 0.3333, 0.1667, 0.4266], ["N", 0.5, 0.5, 0.4266], ["N", 0.6667, 0.8333, 0.4266], ["N", 0.5, 0.0, 0.4266], ["N", 0.6667, 0.3333, 0.4266], ["N", 0.8333, 0.6667, 0.4266], ["N", 0.8333, 0.1667, 0.4266], ["Ga", 0.0, 0.5, 0.3841], ["Ga", 0.1667, 0.8333, 0.3841], ["Ga", 0.0, 0.0, 0.3841], ["Ga", 0.1667, 0.3333, 0.3841], ["Ga", 0.3333, 0.6667, 0.3841], ["Ga", 0.3333, 0.1667, 0.3841], ["Ga", 0.5, 0.5, 0.3841], ["Ga", 0.6667, 0.8333, 0.3841], ["Ga", 0.5, 0.0, 0.3841], ["Ga", 0.6667, 0.3333, 0.3841], ["Ga", 0.8333, 0.6667, 0.3841], ["Ga", 0.8333, 0.1667, 0.3841], ["N", 0.1667, 0.6667, 0.3701], ["N", 0.3333, 1.0, 0.3701], ["N", 0.1667, 0.1667, 0.3701], ["N", 0.3333, 0.5, 0.3701], ["N", 0.5, 0.8333, 0.3701], ["N", 0.5, 0.3333, 0.3701], ["N", 0.6667, 0.6667, 0.3701], ["N", 0.8333, 1.0, 0.3701], ["N", 0.6667, 0.1667, 0.3701], ["N", 0.8333, 0.5, 0.3701], ["N", 0.0, 0.8333, 0.3701], ["N", 1.0, 0.3333, 0.3701], ["H", 0.3333, 1.0, 0.348], ["H", 0.1667, 0.1667, 0.348], ["H", 0.3333, 0.5, 0.348], ["H", 0.5, 0.8333, 0.348], ["H", 0.6667, 0.6667, 0.348], ["H", 0.6667, 0.1667, 0.348], ["H", 0.8333, 0.5, 0.348], ["H", 0.0, 0.8333, 0.348], ["H", 1.0, 0.3333, 0.348], ["Ga", 0.9968, 0.4942, 0.9997], ["Ga", 0.1558, 0.8406, 0.9955], ["Ga", 0.0001, 0.0022, 0.999], ["Ga", 0.1686, 0.3347, 0.9974], ["Ga", 0.3262, 0.6665, 0.0004], ["Ga", 0.3388, 0.1707, 0.9973], ["Ga", 0.5011, 0.5038, 0.0006], ["Ga", 0.6681, 0.8318, 0.0016], ["Ga", 0.5008, 0.0031, 0.0063], ["Ga", 0.6709, 0.3433, 1.0], ["Ga", 0.8428, 0.6707, 0.0039], ["Ga", 0.834, 0.1681, 0.9995], ["N", 0.163, 0.6734, 0.0118], ["N", 0.3339, 0.0028, 0.013], ["N", 0.1705, 0.1689, 0.0118], ["N", 0.3338, 0.5038, 0.0137], ["N", 0.4983, 0.8329, 0.0135], ["N", 0.5026, 0.3386, 0.0144], ["N", 0.6703, 0.6671, 0.0143], ["N", 0.8323, 0.0007, 0.0144], ["N", 0.6681, 0.1724, 0.0132], ["N", 0.8359, 0.4994, 0.0162], ["N", 0.0035, 0.8445, 0.016], ["N", 0.0016, 0.3291, 0.0142], ["Ga", 0.1651, 0.6683, 0.0551], ["Ga", 0.3308, 0.0003, 0.056], ["Ga", 0.1672, 0.1672, 0.055], ["Ga", 0.3327, 0.4994, 0.0561], ["Ga", 0.4996, 0.8318, 0.0571], ["Ga", 0.5002, 0.3339, 0.0562], ["Ga", 0.667, 0.6659, 0.0567], ["Ga", 0.8345, 0.0006, 0.0563], ["Ga", 0.669, 0.1696, 0.0566], ["Ga", 0.8339, 0.4994, 0.0573], ["Ga", 0.0016, 0.8359, 0.0571], ["Ga", 0.0009, 0.3327, 0.0561], ["N", 0.0, 0.5, 0.0704], ["N", 0.1667, 0.8333, 0.0704], ["N", 0.0, 0.0, 0.0704], ["N", 0.1667, 0.3333, 0.0704], ["N", 0.3333, 0.6667, 0.0704], ["N", 0.3333, 0.1667, 0.0704], ["N", 0.5, 0.5, 0.0704], ["N", 0.6667, 0.8333, 0.0704], ["N", 0.5, 0.0, 0.0704], ["N", 0.6667, 0.3333, 0.0704], ["N", 0.8333, 0.6667, 0.0704], ["N", 0.8333, 0.1667, 0.0704], ["Ga", 0.0, 0.5, 0.1129], ["Ga", 0.1667, 0.8333, 0.1129], ["Ga", 0.0, 0.0, 0.1129], ["Ga", 0.1667, 0.3333, 0.1129], ["Ga", 0.3333, 0.6667, 0.1129], ["Ga", 0.3333, 0.1667, 0.1129], ["Ga", 0.5, 0.5, 0.1129], ["Ga", 0.6667, 0.8333, 0.1129], ["Ga", 0.5, 0.0, 0.1129], ["Ga", 0.6667, 0.3333, 0.1129], ["Ga", 0.8333, 0.6667, 0.1129], ["Ga", 0.8333, 0.1667, 0.1129], ["N", 0.1667, 0.6667, 0.1268], ["N", 0.3333, 1.0, 0.1268], ["N", 0.1667, 0.1667, 0.1268], ["N", 0.3333, 0.5, 0.1268], ["N", 0.5, 0.8333, 0.1268], ["N", 0.5, 0.3333, 0.1268], ["N", 0.6667, 0.6667, 0.1268], ["N", 0.8333, 1.0, 0.1268], ["N", 0.6667, 0.1667, 0.1268], ["N", 0.8333, 0.5, 0.1268], ["N", 0.0, 0.8333, 0.1268], ["N", 1.0, 0.3333, 0.1268], ["Ga", 0.1667, 0.6667, 0.1694], ["Ga", 0.3333, 1.0, 0.1694], ["Ga", 0.1667, 0.1667, 0.1694], ["Ga", 0.3333, 0.5, 0.1694], ["Ga", 0.5, 0.8333, 0.1694], ["Ga", 0.5, 0.3333, 0.1694], ["Ga", 0.6667, 0.6667, 0.1694], ["Ga", 0.8333, 1.0, 0.1694], ["Ga", 0.6667, 0.1667, 0.1694], ["Ga", 0.8333, 0.5, 0.1694], ["Ga", 0.0, 0.8333, 0.1694], ["Ga", 1.0, 0.3333, 0.1694], ["N", 0.0, 0.5, 0.1833], ["N", 0.1667, 0.8333, 0.1833], ["N", 0.0, 0.0, 0.1833], ["N", 0.1667, 0.3333, 0.1833], ["N", 0.3333, 0.6667, 0.1833], ["N", 0.3333, 0.1667, 0.1833], ["N", 0.5, 0.5, 0.1833], ["N", 0.6667, 0.8333, 0.1833], ["N", 0.5, 0.0, 0.1833], ["N", 0.6667, 0.3333, 0.1833], ["N", 0.8333, 0.6667, 0.1833], ["N", 0.8333, 0.1667, 0.1833], ["Ga", 0.0, 0.5, 0.2258], ["Ga", 0.1667, 0.8333, 0.2258], ["Ga", 0.0, 0.0, 0.2258], ["Ga", 0.1667, 0.3333, 0.2258], ["Ga", 0.3333, 0.6667, 0.2258], ["Ga", 0.3333, 0.1667, 0.2258], ["Ga", 0.5, 0.5, 0.2258], ["Ga", 0.6667, 0.8333, 0.2258], ["Ga", 0.5, 0.0, 0.2258], ["Ga", 0.6667, 0.3333, 0.2258], ["Ga", 0.8333, 0.6667, 0.2258], ["Ga", 0.8333, 0.1667, 0.2258], ["N", 0.1667, 0.6667, 0.2397], ["N", 0.3333, 1.0, 0.2397], ["N", 0.1667, 0.1667, 0.2397], ["N", 0.3333, 0.5, 0.2397], ["N", 0.5, 0.8333, 0.2397], ["N", 0.5, 0.3333, 0.2397], ["N", 0.6667, 0.6667, 0.2397], ["N", 0.8333, 1.0, 0.2397], ["N", 0.6667, 0.1667, 0.2397], ["N", 0.8333, 0.5, 0.2397], ["N", 0.0, 0.8333, 0.2397], ["N", 1.0, 0.3333, 0.2397], ["H", 0.3333, 1.0, 0.2619], ["H", 0.1667, 0.1667, 0.2619], ["H", 0.3333, 0.5, 0.2619], ["H", 0.5, 0.8333, 0.2619], ["H", 0.6667, 0.6667, 0.2619], ["H", 0.6667, 0.1667, 0.2619], ["H", 0.8333, 0.5, 0.2619], ["H", 0.0, 0.8333, 0.2619], ["H", 1.0, 0.3333, 0.2619], ["O", 0.1964, 0.9096, 0.8994], ["O", 0.3093, 0.0142, 0.7021], ["Ti", 0.5076, 0.6407, 0.7999], ["O", 0.6152, 0.9316, 0.8643], ["N", 0.3108, 0.7403, 0.8577], ["Ti", 0.1621, 0.4083, 0.8093], ["Ti", 0.1443, 0.6279, 0.7566], ["O", 0.8032, 0.3269, 0.8581], ["O", 0.6375, 0.3598, 0.6473], ["O", 0.9421, 0.7037, 0.8625], ["Ti", 0.1086, 0.9594, 0.9263], ["N", 0.1774, 0.4, 0.848], ["O", 0.1939, 0.2032, 0.6955], ["O", 0.9284, 0.7972, 0.9143], ["Ti", 0.9131, 0.6234, 0.7174], ["Ti", 0.0015, 0.3556, 0.8615], ["Hf", 0.137, 0.7371, 0.8776], ["Ti", 0.8835, 0.3328, 0.675], ["O", 0.9309, 0.6906, 0.969], ["O", 0.3137, 0.1197, 0.6472], ["N", 0.0234, 0.4878, 0.6522], ["O", 0.322, 0.6551, 0.959], ["N", 0.8424, 0.1108, 0.7815], ["O", 0.1535, 0.1321, 0.91], ["O", 0.5112, 0.8106, 0.6959], ["O", 0.89, 0.6691, 0.8107], ["Ti", 0.5494, 0.5343, 0.7399], ["N", 0.8057, 0.2992, 0.7514], ["Ti", 0.7969, 0.953, 0.87], ["O", 0.3596, 0.3839, 0.7357], ["O", 0.7584, 0.4115, 0.8045], ["N", 0.8375, 0.9972, 0.6975], ["Ti", 0.187, 0.364, 0.725], ["O", 0.0671, 0.3509, 0.8991], ["Ti", 0.4404, 0.6186, 0.6771], ["O", 0.1414, 0.4668, 0.7496], ["O", 0.6914, 0.7545, 0.8805], ["O", 0.8404, 0.0221, 0.9052], ["O", 0.4997, 0.0003, 0.6508], ["O", 0.3401, 0.2869, 0.8557], ["O", 0.6298, 0.9753, 0.7475], ["Ti", 0.9176, 0.0467, 0.8126], ["O", 0.9951, 0.2893, 0.6993], ["Ti", 0.7821, 0.552, 0.7798], ["Hf", 0.6681, 0.007, 0.675], ["Ti", 0.5331, 0.3815, 0.9417], ["N", 0.8083, 0.4537, 0.693], ["O", 0.2829, 0.1213, 0.7546], ["N", 0.452, 0.3554, 0.9048], ["O", 0.0894, 0.6355, 0.7074], ["Ti", 0.5067, 0.3269, 0.8688], ["O", 0.6205, 0.562, 0.7849], ["O", 0.5254, 0.8064, 0.9148], ["Ti", 0.1744, 0.6174, 0.6735], ["Ti", 0.6961, 0.332, 0.723], ["O", 0.9001, 0.767, 0.7023], ["O", 0.1151, 0.2191, 0.8029], ["O", 0.7907, 0.6561, 0.6502], ["Ti", 0.847, 0.5105, 0.8416], ["O", 0.9616, 0.9896, 0.9591], ["O", 0.6905, 0.4968, 0.8585], ["O", 0.5078, 0.6347, 0.8387], ["O", 0.1768, 0.6215, 0.7973], ["Ti", 0.8082, 0.2671, 0.7911], ["Ti", 0.329, 0.9873, 0.6649], ["Hf", 0.6558, 0.1265, 0.8523], ["Ti", 0.2954, 0.7748, 0.8194], ["O", 0.6857, 0.8471, 0.651], ["N", 0.8207, 0.1741, 0.6505], ["N", 0.006, 0.955, 0.7926], ["O", 0.3438, 0.4961, 0.7933], ["O", 0.9765, 0.6364, 0.7575], ["N", 0.7236, 0.5125, 0.7398], ["O", 0.4617, 0.8043, 0.7995], ["Ti", 0.795, 0.6732, 0.8892], ["O", 0.5151, 0.2832, 0.7114], ["O", 0.9419, 0.9424, 0.8479], ["O", 0.8704, 0.1351, 0.85], ["O", 0.5116, 0.525, 0.9591], ["O", 0.3581, 0.5478, 0.9066], ["O", 0.1788, 0.8511, 0.829], ["Ti", 0.6457, 0.9704, 0.7906], ["O", 0.0708, 0.616, 0.9133], ["O", 0.1831, 0.3572, 0.9581], ["O", 0.7306, 0.8942, 0.8134], ["N", 0.5315, 0.6835, 0.7517], ["Hf", 0.8941, 0.5556, 0.9402], ["N", 0.6322, 0.113, 0.8088], ["Ti", 0.328, 0.1794, 0.7179], ["O", 0.9866, 0.9871, 0.6521], ["Hf", 0.4714, 0.7164, 0.8741], ["O", 0.1806, 0.9374, 0.9607], ["O", 0.9746, 0.3625, 0.8113], ["O", 0.4071, 0.23, 0.9605], ["Hf", 0.1396, 0.4797, 0.9353], ["O", 0.3461, 0.6724, 0.6487], ["Ti", 0.8395, 0.8578, 0.6762], ["Ti", 0.4747, 0.67, 0.9396], ["O", 0.023, 0.5382, 0.8558], ["O", 0.6963, 0.3942, 0.9607], ["O", 0.3094, 0.7747, 0.7466], ["Ti", 0.6575, 0.5011, 0.6691], ["O", 0.583, 0.5844, 0.6992], ["N", 0.2717, 0.526, 0.6941], ["O", 0.7894, 0.1127, 0.9612], ["O", 0.6525, 0.8124, 0.9613], ["Hf", 0.254, 0.3172, 0.8916], ["Ti", 0.8046, 0.9788, 0.944], ["Ti", 0.1303, 0.1218, 0.7714], ["O", 0.7122, 0.1712, 0.7015], ["Hf", 0.8466, 0.1406, 0.7357], ["O", 0.1944, 0.8101, 0.6514], ["Ti", 0.0089, 0.8472, 0.8243], ["Ti", 0.037, 0.1624, 0.6745], ["N", 0.0576, 0.1865, 0.7434], ["Ti", 0.4836, 0.8043, 0.7359], ["O", 0.5166, 0.1666, 0.8677], ["O", 0.4959, 0.5101, 0.6499], ["O", 0.7283, 0.5292, 0.9147], ["O", 0.1229, 0.2777, 0.6461], ["N", 0.9827, 0.4545, 0.9602]]}, "definitions": "The barrier for holes is the channel's valence edge less the insulator's, and that for electrons is the insulator's conduction edge less the channel's. By our own rule, the glass's valence edge passes over one filled level for every 20 anions, which in oxides usually puts it 0.2 to 0.7 eV under the highest, and with nitrogen can put it further. Its conduction edge passes over up to as many empty levels that are spread over fewer than ten atoms.", "run_times": ["r²SCAN and HSE06 on the channel's crystal (4 atoms): 11 s on 16 vCPUs (Intel Xeon).", "melt, quench and vibrations of the glass with PET-MAD, 6 runs (110 atoms): 1,026 to 2,282 s each on 4 vCPUs (AMD EPYC, Intel Xeon).", "r²SCAN relaxation of the glass in the DFT code, 6 runs (110 atoms): 289 to 811 s each on 16 vCPUs (AMD EPYC, Intel Xeon).", "levels of the glass in the DFT code, once with HSE06 and twice with dielectric-dependent PBE0, 6 runs (110 atoms): 410 to 953 s each on 16 vCPUs (AMD EPYC).", "melt and quench of the insulator on the channel with PET-MAD, 10 runs (289 atoms): 1,059 to 1,849 s each on 16 vCPUs (AMD EPYC, Intel Xeon).", "r²SCAN relaxation of the stack in the DFT code, 10 runs (379 atoms): 529 to 1,049 s each on 16 vCPUs (AMD EPYC, Intel Xeon)."]}